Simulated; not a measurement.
{"formula": "P2N7H12Br", "space_group": "P-1", "property": "orbital make-up of the electronic states", "method": {"name": "r²SCAN+rVV10, with Löwdin's projections of the states", "program": "our DFT code", "known_error": "In our tests on 61 crystals, our DFT code and VASP agreed within 0.05 eV on a centre and 1 point on a share nine times in ten, but another choice of orbitals often changes a share by 10 to 60% of itself, and typically moves a centre by 0.1 eV, or by 0.3 for an early metal's d and 0.7 for a metal's p."}, "notes": ["Our DFT code projects the states on free atoms' orbitals, made orthogonal by Löwdin's method, and our own script averages over energy, so counts and shares are approximate.", "A shell's centre is the mean energy of the middle 80% of its filled states, over all its element's atoms, and its marks are the means around their 10% and 90% points. Its count includes its share of the bonds, so a formally empty shell has one too.", "What a shell has below the lowest energy that is counted, as in the 2s bands of N, O and F, is left out, so its count can be short.", "Energies are from the valence-band top, and states are counted down to −12 eV. A shell may have gaps between its marks, so its centre is a mean and needn't be a level. Weight in a distant band can pull a mark far out, and the centre too.", "The shares of the highest filled and the lowest empty state are means over any states that are degenerate with them. Those within 0.3 eV can differ, since a flatter band nearby can outweigh that state.", "These states are calculated without spin–orbit coupling, which would split Br 4p.", "The remaining notes are on the crystal's structure and ground state.", "In a crystal of molecules, the gap in r²SCAN+rVV10 was typically 35 to 45% narrower than by G₀W₀ in our tests."], "caution": "Some of these results are doubtful; see the notes after them.", "structure": {"cell": {"a": 5.799, "b": 7.336, "c": 10.902, "alpha": 107.21, "beta": 104.43, "gamma": 90.58}, "sites": [["P", "2i", 0.0894, 0.3663, 0.1996], ["P", "2i", 0.2814, 0.6949, 0.4367], ["N", "2i", 0.1487, 0.1439, 0.1638], ["N", "2i", 0.1394, 0.4917, 0.3525], ["N", "2i", 0.1835, 0.8541, 0.3631], ["N", "2i", 0.201, 0.658, 0.8581], ["N", "2i", 0.2619, 0.7193, 0.5871], ["N", "2i", 0.2592, 0.4588, 0.1295], ["N", "2i", 0.428, 0.2628, 0.5402], ["H", "2i", 0.026, 0.0427, 0.1613], ["H", "2i", 0.0066, 0.8448, 0.3159], ["H", "2i", 0.1234, 0.6452, 0.5983], ["H", "2i", 0.2977, 0.5482, 0.8266], ["H", "2i", 0.2826, 0.7477, 0.95], ["H", "2i", 0.2613, 0.9908, 0.4067], ["H", "2i", 0.2596, 0.3863, 0.0342], ["H", "2i", 0.3159, 0.1037, 0.1664], ["H", "2i", 0.3165, 0.8469, 0.6598], ["H", "2i", 0.2839, 0.6032, 0.152], ["H", "2i", 0.3219, 0.3386, 0.4874], ["H", "2i", 0.3782, 0.257, 0.6223], ["Br", "2i", 0.3655, 0.1535, 0.837]], "relaxed_in": "r²SCAN+rVV10", "starting_structure": "a calculated one from the Materials Project"}, "values": {"filled_shells": {"P 3p": {"electrons_per_atom": 1.5, "centre_eV": -6.33, "lower_mark_eV": -8.4, "upper_mark_eV": -3.1}, "N 2p": {"electrons_per_atom": 4.4, "centre_eV": -4.28, "lower_mark_eV": -8.3, "upper_mark_eV": -0.6}, "H 1s": {"electrons_per_atom": 0.5, "centre_eV": -6.81, "lower_mark_eV": -8.9, "upper_mark_eV": -4.8}, "Br 4p": {"electrons_per_atom": 5.7, "centre_eV": -0.62, "lower_mark_eV": -1.1, "upper_mark_eV": -0.3}}, "shares_within_0.3_eV_of_the_valence_band_top_percent": {"N 2p": 67, "Br 4p": 29, "H 1s": 1, "the rest": 2}, "shares_within_0.3_eV_of_the_conduction_band_bottom_percent": {"H 1s": 52, "N 2p": 3, "Br 4p": 1, "the rest": 44}, "shares_of_the_highest_filled_state_percent": {"N 2p": 64, "Br 4p": 33, "H 1s": 1, "the rest": 2}, "shares_of_the_lowest_empty_state_percent": {"H 1s": 53, "N 2p": 2, "the rest": 45}}, "ground_state": {"method": "r²SCAN+rVV10", "program": "our DFT code", "energy_above_hull_meV_per_atom": 9, "magnetic_order": "none"}, "notes_on_the_results": {"notes": ["The rest of the states lies in shells that aren't named, such as most elements' outer s, or in no orbital, as between the atoms. At the conduction-band bottom it is so large that the named shells are a poor description."]}, "run_times": {"this_property": ["Our DFT code, r²SCAN+rVV10 single point with density of states (44 atoms, 60 k-points, 480-point k-mesh for the density of states): 65 s on 16 vCPUs (AMD EPYC)."]}}